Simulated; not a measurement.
{"formula": "Na4AuPu3S8", "space_group": "C2/m", "property": "relaxed structure and formation energy", "method": {"name": "r²SCAN", "program": "dft", "known_error": "On compounds of Pa to Cm in our tests, with or without rVV10, it missed over 50 measured formation enthalpies by 0.07 to 0.08 eV per atom and 147 volumes by 2.2% on average."}, "notes": ["A learned potential took the relaxation's first steps, and DFT finished it. No distortion of lower symmetry was looked for, except any that an order of spins or orbitals brings, so the crystal may be unstable against one.", "The values with spin–orbit coupling rest on a further run, with no atom moved and the spins started along c. All the others leave it out. With Pa to Cm we haven't tested the coupling's effect on the formation energy against measurement, and it can differ much between functionals and between programs.", "The hull is built from a list of measured and predicted phases of these elements, in the same method. Most of those were relaxed by a learned potential and then loosely by DFT, which in a few left the potential's cell as it was.", "In our tests the cohesive energies of 22 transition metals missed by 0.4 eV per atom on average, and a compound carries its elements' errors in proportion.", "In our tests the cohesive energies of Th to Cm missed by up to 1 eV per atom.", "The density takes Pu's mass number as 244.", "The states at the Fermi level are averaged over about 0.1 eV.", "A label such as Na1 counts that element's sites, in the structure's order.", "The formation energy is relative to bcc Na, fcc Au, distorted δ-Pu (not its usual form, antiferromagnetic in r²SCAN, unlike the real metal) and orthorhombic S₈.", "Our list of phases has no other structure of this formula, so none was compared.", "A partly filled 5f shell has several states in r²SCAN, and a calculation can end in one that is up to 0.1 eV per atom above the lowest, with another gap and another ranking of the magnetic orders.", "The moments on plutonium are the spins alone, without the orbital moment, which opposes the spin and is usually as large or larger. The real moments on plutonium, and their order, may be quite different, or they may vanish. With five 5f electrons plutonium's real moment is about 1 μB at most, and with six it is zero, so a larger spin here doesn't mean a larger real moment.", "Plutonium has no stable isotope, so this crystal is radioactive.", "r²SCAN puts the filled 5f levels of plutonium too high and the empty ones too low, which can close a gap, and then makes its magnetic order unreliable.", "r²SCAN can give a metal moments that are too large, or that the real one lacks, and can choose the wrong order."], "caution": "Some of these results are doubtful; see the notes after them.", "structure": {"cell": {"a": 14.239, "b": 7.827, "c": 7.988, "beta": 123.65}, "sites": [["Na", "2a", 0, 0, 0], ["Na", "2b", 0, 0.5, 0], ["Na", "4e", 0.25, 0.25, 0], ["Au", "2c", 0, 0, 0.5], ["Pu", "2d", 0, 0.5, 0.5], ["Pu", "4f", 0.25, 0.25, 0.5], ["S", "4i", 0.2623, 0, 0.2699], ["S", "4i", 0.2743, 0, 0.7574], ["S", "8j", 0.013, 0.2291, 0.2898]], "relaxed_in": "r²SCAN", "before_relaxation": {"source": "a calculated one from the Alexandria database", "space_group": "C2/m", "cell": {"a": 14.035, "b": 7.806, "c": 8.056, "beta": 124.3}, "sites": [["Na", "2a", 0, 0, 0], ["Na", "2b", 0, 0.5, 0], ["Na", "4e", 0.25, 0.25, 0], ["Au", "2c", 0, 0, 0.5], ["Pu", "2d", 0, 0.5, 0.5], ["Pu", "4f", 0.25, 0.25, 0.5], ["S", "4i", 0.2615, 0, 0.2736], ["S", "4i", 0.2625, 0, 0.741], ["S", "8j", 0.0129, 0.244, 0.2832]]}}, "values": {"formation_energy_eV_per_atom": -1.558, "energy_above_hull_meV_per_atom": 65, "cohesive_energy_eV_per_atom": 4.13, "band_gap_eV": 0.0, "states_at_fermi_level_per_eV_per_atom": 0.35, "unenhanced_sommerfeld_coefficient_mJ_per_K2_per_mol_of_atoms": 0.83, "density_g_per_cm3": 5.73, "volume_Å3_per_atom": 23.16, "magnetic_order": "ferromagnetic", "kind_of_order_is_decided_in_this_method": false, "net_moment_μB_per_formula_unit": 13.61, "formation_energy_with_spin_orbit_eV_per_atom": -1.555, "band_gap_with_spin_orbit_eV": 0.0, "states_at_fermi_level_with_spin_orbit_per_eV_per_atom": 0.47, "dimensions_of_bonding": 3, "is_polar": false, "nearest_neighbours_Å": {"Au–S": 2.53, "Na–S": 2.68, "Pu–S": 2.72}, "neighbours": {"Na1 and Na3": "6 S at 2.84 to 3.13 Å [NaS₆ octahedron, uneven bonds, angles 78 to 102°]", "Na2": "6 S (2 at 2.68 and 4 at 3.07 Å, the nearest two 180° apart) [NaS₆ octahedron, uneven bonds, angles 85 to 95°]", "Au": "6 S (4 at 2.53 and 2 at 3.25 Å) [AuS₄ square]", "Pu1 and Pu2": "6 S at 2.72 to 2.82 Å [PuS₆ octahedron, angles 80 to 100°]", "S1": "3 Pu (2 at 2.76 and 1 at 2.82 Å) and 3 Na (2 at 2.84 and 1 at 3.11 Å)", "S2": "3 Na (1 at 2.68 and 2 at 2.91 Å), 2 Pu at 2.72 Å and 1 Au at 3.25 Å", "S3": "1 Au at 2.53 Å, 2 Pu at 2.77 and 2.82 Å and 3 Na (1 at 2.85, 1 at 3.07 and 1 at 3.13 Å)"}, "shortest_distances_of_other_pairs_Å": {"Na–Na": 3.91, "Au–Pu": 3.91, "Pu–Pu": 3.91, "Na–Au": 3.99, "Na–Pu": 3.99}, "lowest_mixture_of_other_formulas": [{"formula": "Na2PuS3", "space_group": "C2/m", "share_of_atoms": 0.708, "formation_energy_eV_per_atom": -1.695, "structure_is_by_analogy": true}, {"formula": "NaPu5S8", "space_group": "I-4", "share_of_atoms": 0.194, "formation_energy_eV_per_atom": -2.113, "structure_is_by_analogy": true}, {"formula": "Au2S", "space_group": "Pn-3m", "share_of_atoms": 0.083, "formation_energy_eV_per_atom": -0.112, "structure_is_from": "the Materials Project"}, {"formula": "AuS", "space_group": "C2/m", "share_of_atoms": 0.014, "formation_energy_eV_per_atom": -0.126, "structure_is_from": "our own calculations"}], "energy_above_that_mixture_meV_per_atom": 65}, "notes_on_the_results": {"notes": ["Through their 6 S, Na1 and Na3 each share edges with 6 Na, 2 Au and 4 Pu, and corners with 6 Pu. Through its 6 S, Na2 shares edges with 6 Na and 6 Pu, and corners with 6 Au. Through its 6 S, Au shares edges with 6 Na and 6 Pu, and corners with 6 Na. Through its 6 S, each Pu shares edges with 6 Na, 2 Au and 4 Pu, and corners with 6 Na.", "The magnetic order is undecided, since the lowest states are too close to rank with confidence."]}, "run_times": {"relaxation_and_ground_state": ["The learned potential PET-OMat, first guess at the structure, which DFT may not use (16 atoms): 9 s on 4 vCPUs (AMD EPYC).", "r²SCAN single point (16 atoms, 3×3×3 k-mesh, spin-polarised): 8.3 min on 4 vCPUs (Intel Xeon).", "r²SCAN single point, 16 runs (spin-polarised, light settings): from 71 s (16 atoms, 144 k-points) to 8.8 min (32 atoms, 64 k-points) on 16 vCPUs, summing to 50 min.", "r²SCAN single point, 3 runs (spin-polarised): from 12 min (16 atoms, 576 k-points) to 48 min (64 atoms, 36 k-points, light settings) on 32 vCPUs (Intel Xeon), summing to 73 min.", "r²SCAN relaxation, with its SCF unconverged (16 atoms, 120 k-points, spin-polarised): 2.1 min on 16 vCPUs (Intel Xeon).", "r²SCAN relaxation (16 atoms, 120 k-points, spin-polarised, 8 steps): 34 min on 16 vCPUs (Intel Xeon).", "r²SCAN single point, with its SCF unconverged (64 atoms, 36 k-points, spin-polarised, light settings): 15 min on 16 vCPUs (Intel Xeon).", "r²SCAN single point with band energies, 2 runs (16 atoms, 576 k-points, spin-polarised): 7.6 min (bands at 10 k-points) and 9.9 min (bands at 164 k-points) on 32 vCPUs (Intel Xeon).", "r²SCAN single point with density of states (16 atoms, 48 k-points, 384-point k-mesh for the density of states, spin-polarised): 3.0 min on 16 vCPUs (Intel Xeon).", "r²SCAN+SOC single point with density of states (16 atoms, 48 k-points, 384-point k-mesh for the density of states): 15 min on 16 vCPUs (Intel Xeon).", "Together these used 81 vCPU-hours."]}}